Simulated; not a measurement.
{"formula": "CoSbS3", "space_group": "Pnma", "property": "point defect", "of": {"defect": "S vacancy", "site": ["S", "4c", 0.2813, 0.25, 0.2067]}, "method": {"name": "HSE06 supercell at one k-point, with the atoms held where r²SCAN left them after a search in PBEsol, and corrected for its size", "program": "VASP 6.6.1, with our DFT code for the band gap and the permittivities, and pydefect 0.10.1 for the correction", "known_error": "Seven anion vacancies' levels were 0.5 eV from measured ones on average."}, "notes": ["This method has missed carriers that trap themselves on low-spin Co in its oxides, so it may miss one on Co here, and a level near a band edge may in truth be deeper.", "HSE06 may make the gap of a non-magnetic compound of Co far too wide, as it does pyrite's by over 1 eV, so levels may lie nearer one edge or both than is given."], "caution": "Some of these results are doubtful; see the notes after them.", "values": {"host_band_gap_eV": 1.05, "stable_charges": [0, -1], "further_charges_may_be_stable": true, "transition_levels": [{"charges": "0/-1", "above_valence_band_eV": 0.56, "below_conduction_band_eV": 0.49}]}, "structure": {"cell": {"a": 8.502, "b": 3.537, "c": 12.551}, "sites": [["Co", "4c", 0.1565, 0.25, 0.0463], ["Sb", "4c", 0.0191, 0.25, 0.6653], ["S", "4c", 0.1831, 0.25, 0.4925], ["S", "4c", 0.2813, 0.25, 0.2067], ["S", "4c", 0.4991, 0.25, 0.5969]], "relaxed_in": "r²SCAN", "starting_structure": "a calculated one from the Alexandria database"}, "ground_state": {"method": "r²SCAN", "program": "our DFT code", "energy_above_hull_meV_per_atom": 36, "magnetic_order": "none"}, "notes_on_the_results": {"notes": ["Charges from +2 to −2 were calculated, in a supercell of 80 atoms whose images lie 11.1 Å apart. There, at one mean-value k-point, away from Γ, VASP relaxed 13 defect structures with PBEsol, and then, with r²SCAN, the best at each charge that the defect held. A relaxation stops, often at its first step in the second functional, once it is predicted to gain under 4 meV more in the first or 8 meV in the second, and that gain is counted. One that runs out of steps may have up to 50 meV left. The size correction (after Kumagai and Oba) uses a static permittivity of 19 to 62 by axis. Of three sites it is on the one that is lowest at a charge of +2, by 0.09 and 0.59 eV in PBEsol. Its other charges were started only there, and on another site its levels may differ.", "VASP then ran HSE06 on two of the defect's structures and on the perfect cell, with the atoms held. Those are the states that were stable in r²SCAN or might become so, and the hybrid hasn't tested any other charge. The valence-band top is the perfect cell's highest level, moved by r²SCAN's step from its k-point to the true top, and the gap of 1.1 eV is HSE06's by our DFT code. These values leave out spin–orbit coupling, which hardly changes the ground state's gap.", "As the Fermi level rises through the gap, the defect's charge seems to go from 0 to −1. (0/−1) lies 0.56 eV above the valence-band top and 0.49 eV below the conduction-band bottom. No positive state was found to be stable in the gap.", "Counting from the valence-band top, the study from r²SCAN's energies, in the same gap, has (0/−1) at 0.78 eV.", "At a charge of 0, its nearest Co (at first 2.28 Å away) moves about 0.1 Å outwards, and its 2 nearest Sb (at first 2.51 Å away) move about 0.25 Å inwards. At a charge of −1, with one unpaired electron and 71% of the atoms' spin on one Co, its nearest Co (at first 2.28 Å away) moves about 0.1 Å outwards, and its 2 nearest Sb (at first 2.51 Å away) move about 0.2 Å inwards.", "At a charge of −1, HSE06 leaves a force of 0.7 eV/Å, net of any in the perfect cell, on an atom, so that state might gain up to some tenths of an eV by relaxing.", "The study in r²SCAN has these doubts, which the hybrid hasn't tested. A separate search, for the crystal's doping limits, found this defect lower, with a formation energy at the valence-band top of 0.82 eV at a charge of +2, though perhaps on another site. So a stable charge or a level may be missing or wrong here.", "The remaining notes are on the crystal's structure and ground state.", "In r²SCAN, a gap as narrow as this crystal's is often half the real one, or less."]}, "run_times": {"this_property": ["Our DFT code, r²SCAN single point (20 atoms, 32 k-points): 16 s on 4 vCPUs (Intel Xeon).", "Our DFT code, r²SCAN single point (20 atoms, 165 k-points): 17 s on 16 vCPUs (Intel Xeon).", "Our DFT code, HSE06 single point with band energies (20 atoms, 48 k-points, bands at 5 k-points): 94 s on 32 vCPUs (AMD EPYC).", "Our DFT code, r²SCAN single point with band energies (20 atoms, 64 k-points, bands at 4 k-points): 33 s on 4 vCPUs (Intel Xeon).", "Our DFT code, r²SCAN DFPT Γ-point phonons, permittivity and Born charges with their ground state (20 atoms, 60 k-points, further k-points of its own for the field's response): 5.7 min on 16 vCPUs (Intel Xeon).", "Our DFT code, r²SCAN DFPT Γ-point phonons with their ground state (20 atoms, 240 k-points): 4.7 min on 16 vCPUs (Intel Xeon).", "pydefect, finite-size charge corrections, 13 runs: 2 to 4 s each on 4 vCPUs, summing to 35 s.", "Its runs, timed or not, include those on the perfect crystal, and the semilocal search for the defect's structures."]}}